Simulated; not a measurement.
{"formula": "(H3O)2ZrF6", "space_group": "C2/c", "property": "Seebeck coefficient against doping and temperature", "of": {"carriers": "holes"}, "method": {"name": "Boltzmann equation at a constant relaxation time, on HSE06's bands with spin–orbit coupling, as our own script fitted them to its levels and r²SCAN's", "program": "The DFT code and BoltzTraP2 26.3.1", "known_error": "In our only tests with gaps over 1 eV in r²SCAN, on three oxides and TiCoSb, whose gaps reach 2.2 eV, it fell short of all 14 measured coefficients, typically by a third."}, "notes": ["BoltzTraP2 interpolated the bands from 75 k-points that symmetry leaves distinct, and misses further points near the edges by about 2 meV.", "Each mass is that of one parabolic band with as many holes and the same conductivity or Seebeck coefficient.", "The values without an axis are for grains of all orientations side by side. In so low a symmetry the axes are the conductivity's principal ones, which are found anew at each doping and temperature.", "While one sign of carrier conducts, the coefficient depends on how the relaxation time changes with energy, and not on its length. The second set of values has scattering in proportion to the density of states, which in doped crystals missed measurements by more, nearly always falling short, and sometimes had the wrong sign.", "Doping only moves the Fermi level in the static crystal's bands, which is crude at 10²¹ per cm³. Phonon drag and polarons are left out, and whether the crystal can be so doped or so heated isn't calculated.", "The remaining notes are on the crystal's structure and ground state.", "The gap in r²SCAN+rVV10 is typically 20 to 30% too narrow, by our tests."], "caution": "Some of these results are doubtful; see the notes after them.", "structure": {"cell": {"a": 6.892, "b": 12.484, "c": 6.662, "beta": 109.51}, "sites": [["Zr", "4e", 0, 0.0498, 0.25], ["O", "8f", 0.0688, 0.3227, 0.0011], ["H", "8f", 0.0846, 0.3184, 0.573], ["H", "8f", 0.1164, 0.2693, 0.1207], ["H", "8f", 0.1147, 0.3979, 0.0547], ["F", "8f", 0.0078, 0.0916, 0.5563], ["F", "8f", 0.1883, 0.1906, 0.3042], ["F", "8f", 0.2018, 0.5009, 0.1401]], "relaxed_in": "r²SCAN+rVV10", "starting_structure": "a calculated one from the Materials Project"}, "values": {"net_doping_per_cm3": [1e+18, 1e+19, 1e+20, 1e+21], "seebeck_coefficient_microvolt_per_K": {"300 K": [842, 644, 445, 246], "600 K": [872, 674, 475, 275], "900 K": [890, 692, 494, 294]}, "seebeck_coefficient_with_scattering_by_density_of_states_microvolt_per_K": {"300 K": [885, 687, 489, 293], "600 K": [908, 709, 511, 310], "900 K": [905, 707, 508, 307]}, "seebeck_coefficient_by_axis_microvolt_per_K": {"best conducting": {"300 K": [842, 644, 445, 246], "600 K": [870, 672, 473, 272], "900 K": [884, 685, 487, 286]}, "second": {"300 K": [833, 634, 436, 235], "600 K": [879, 681, 482, 281], "900 K": [897, 699, 500, 300]}, "third": {"300 K": [852, 653, 455, 259], "600 K": [875, 677, 478, 279], "900 K": [913, 715, 516, 318]}}, "conductivity_over_relaxation_time_1e18_per_ohm_m_s": {"300 K": [0.0012, 0.012, 0.12, 1.2], "600 K": [0.001, 0.01, 0.1, 0.98], "900 K": [0.00084, 0.0084, 0.083, 0.82]}, "conductivity_over_relaxation_time_by_axis_1e18_per_ohm_m_s": {"best conducting": {"300 K": [0.0026, 0.026, 0.26, 2.5], "600 K": [0.0021, 0.021, 0.21, 2.0], "900 K": [0.0017, 0.017, 0.17, 1.7]}, "second": {"300 K": [0.0006, 0.006, 0.059, 0.57], "600 K": [0.00047, 0.0047, 0.047, 0.47], "900 K": [0.00041, 0.0041, 0.041, 0.4]}, "third": {"300 K": [0.00054, 0.0054, 0.054, 0.52], "600 K": [0.00046, 0.0046, 0.046, 0.45], "900 K": [0.0004, 0.0041, 0.04, 0.4]}}, "fermi_level_below_the_valence_band_top_eV": {"300 K": [-0.21, -0.15, -0.09, -0.03], "600 K": [-0.45, -0.33, -0.21, -0.09], "900 K": [-0.7, -0.52, -0.34, -0.16]}, "conductivity_mass_in_electron_masses": {"300 K": [23, 23, 23, 24], "600 K": [28, 28, 28, 29], "900 K": [34, 34, 34, 34]}, "seebeck_mass_in_electron_masses": {"300 K": [15, 15, 15, 14], "600 K": [9.4, 9.4, 9.3, 9.0], "900 K": [7.2, 7.2, 7.2, 7.0]}, "highest_power_factor_over_relaxation_time_1e10_W_per_m_K2_s": {"300 K": 7.2, "600 K": 7.4, "900 K": 7.1}, "doping_at_that_power_factor_per_cm3": {"300 K": 1e+21, "600 K": 1e+21, "900 K": 1e+21}, "seebeck_coefficient_at_that_power_factor_microvolt_per_K": {"300 K": 246, "600 K": 275, "900 K": 294}, "gap_of_these_bands_eV": 8.68}, "ground_state": {"method": "r²SCAN+rVV10", "program": "dft", "energy_above_hull_meV_per_atom": 0, "magnetic_order": "none"}, "notes_on_the_results": {"notes": ["The holes are so heavy that they may hop rather than move in bands, which the calculation assumes.", "The bands are r²SCAN's, corrected by a fit to HSE06's own levels at 39 k-points. Near the edges the fit misses a point that is left out of it by about 4 meV, on average.", "The bands have a gap of 8.68 eV, against a gap of 7.12 eV in r²SCAN with spin–orbit coupling.", "Within 0.3 eV of their top, the valence bands have maxima at Γ (one valley), at a point near k = (0.61, 0, −0.45) (2 valleys, 0.03 eV lower), at the zone-boundary point k = (0, 1, 0.5) (one valley, shared by 2 bands, 0.19 eV lower) and at a point near k = (0.14, 0, −0.47) (one valley, 0.27 eV lower). Here k is in the reciprocal axes of the conventional cell. Valleys with a barrier of under 15 meV between them count as one.", "The highest power factor is sought among the dopings of 10¹⁷ to 10²¹ per cm³ that give the coefficient the carriers' own sign, and leave the Fermi level within 0.5 eV of the gap. At 300, 600 and 900 K it is still rising at one of those limits."]}, "run_times": {"this_property": ["r²SCAN single point (30 atoms, 36 k-points): 7 s on 4 vCPUs (AMD EPYC).", "r²SCAN single point (30 atoms, 135 k-points): 8 s on 16 vCPUs (AMD EPYC).", "r²SCAN single point with band energies, 2 runs (30 atoms, 36 k-points): 6 s (bands at 66 k-points) and 9 s (bands at 60 k-points) on 16 vCPUs (AMD EPYC).", "r²SCAN+SOC single point with band energies, 4 runs (30 atoms, 36 k-points): from 11 s (bands at 4 k-points) to 40 s (bands at 65 k-points) on 16 vCPUs (AMD EPYC), summing to 90 s.", "Gaussian-process model of a hybrid's correction to the bands, 3 runs: 2 s each on 4 vCPUs, summing to 6 s.", "HSE06+SOC single point with band energies, 3 runs (30 atoms, 20 k-points, light settings): from 96 s (bands at 9 k-points) to 1.9 min (bands at 12 k-points) on 16 vCPUs (AMD EPYC), summing to 5.3 min.", "BoltzTraP2, band interpolation and Boltzmann transport (30 atoms, 25 bands, 75 irreducible k-points): 7 s on 4 vCPUs (Intel Xeon).", "BoltzTraP2, band interpolation and search for valleys (30 atoms, 25 bands, 75 irreducible k-points): 2 s on 4 vCPUs (Intel Xeon).", "Together these used 1.9 vCPU-hours."]}}